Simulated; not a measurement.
{"formula": "SrNi2In5", "space_group": "Immm", "property": "plasma frequency and Fermi velocity", "method": {"name": "r²SCAN", "program": "The DFT code and BoltzTraP2 26.3.1", "known_error": "In our tests on 28 metals, its plasma frequencies missed the measured ones by 13% in the median and were mostly too high, most of all in the magnets Fe and FeSn, at 1.7 and 2.6 times the measured."}, "notes": ["BoltzTraP2 interpolated the bands from 524 irreducible k-points. The sums over the Fermi surface are at 300 K, without spin–orbit coupling. The plasma frequency is Drude's, unscreened. All electrons are taken to have one mean free path λ, which isn't calculated. Correlations that make electrons heavier are left out."], "structure": {"cell": {"a": 4.336, "b": 7.605, "c": 10.721}, "sites": [["Sr", "2a", 0, 0, 0], ["Ni", "4j", 0.5, 0, 0.2677], ["In", "2d", 0.5, 0, 0.5], ["In", "8l", 0, 0.1981, 0.3419]], "relaxed_in": "r²SCAN", "starting_structure": "a calculated one from the Alexandria database"}, "values": {"plasma_frequency_eV": 4.35, "rms_fermi_velocity_1e5_m_per_s": 7.3, "resistivity_times_mean_free_path_1e-16_ohm_m2": 20.1, "lowest_plasma_frequency_eV": 3.85, "highest_plasma_frequency_eV": 4.89, "resistivity_times_mean_free_path_along_best_axis_1e-16_ohm_m2": 16.2, "resistivity_times_mean_free_path_along_worst_axis_1e-16_ohm_m2": 25.1}, "ground_state": {"method": "r²SCAN", "program": "dft", "energy_above_hull_meV_per_atom": 39, "magnetic_order": "none"}, "notes_on_the_results": {"notes": ["The plasma frequency is 4.89 eV along a, 4.26 along c and 3.85 along b, with a root mean square of 4.35. On their own k-mesh, these sums have 0.30 states per eV and atom at the Fermi level.", "The resistivity times λ is 16.2 × 10⁻¹⁶ Ω m² along a, 21.1 along c and 25.1 along b, with a harmonic mean of 20.1."]}, "run_times": {"this_property": ["r²SCAN single point with band energies (8 atoms, 288 k-points, bands at 78 k-points): 20 s on 4 vCPUs (AMD EPYC).", "r²SCAN single point with band energies, 4 runs (8 atoms, 288 k-points): from 12 s (bands at 200 k-points) to 20 s (bands at 524 k-points) on 16 vCPUs (AMD EPYC), summing to 67 s.", "BoltzTraP2, band interpolation and Boltzmann transport, 3 runs (8 atoms, 5 bands): from 10 s (524 irreducible k-points) to 13 s (200 irreducible k-points) on 4 vCPUs (Intel Xeon), summing to 34 s.", "Together these used 21 vCPU-minutes."]}}